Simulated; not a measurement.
{"formula": "Ti9Se2", "space_group": "Pbam", "property": "core-level shift in X-ray photoemission", "of": {"line": "Ti 2p", "reference": "titanium, in space group 194"}, "method": {"name": "r²SCAN without spin–orbit coupling, with a core electron lifted to the Fermi level on one atom in a supercell of 132 atoms, and the valence electrons relaxed (ΔSCF). Our own script subtracts the reference crystal's result", "program": "VASP 6.6.1", "known_error": "Our only tests on magnets were ten lines of Fe, Co, Ni, NiO, Co₃Sn₂S₂, CuBi₂O₄ and VN (to which r²SCAN gives moments), of which divalent Cu's lay 1.5 eV below the measured one, and the others from 0.7 below to 0.4 above, while in ionic oxides without moments most lines were about 1 eV too high."}, "notes": ["The sites of Ti are numbered as the structure lists them, and a value without a site is the mean over its atoms.", "A positive shift is a higher binding energy than the reference's. The initial-state part is from the level's depth in the ground state, and the screening part is positive where the hole is screened less well than in the reference. Satellites, vibrations and surfaces are left out.", "The level's depth is from the crystal's own cell, and the screening part from two runs of the supercell with the same settings, with the hole and without. There the hole's atom is a species of its own, and the others may have softer PAW files.", "The reference was calculated at its measured structure.", "The remaining notes are on the crystal's structure and ground state.", "r²SCAN can give a metal moments that are too large, or that the real one lacks, and can choose the wrong order."], "values": {"binding_energy_from_the_fermi_level_eV": 453.45, "binding_energy_shift_eV": -0.35, "initial_state_part_eV": -0.22, "screening_part_eV": -0.13, "binding_energy_from_the_fermi_level_by_site_eV": {"Ti1": 452.97, "Ti2": 453.15, "Ti3": 453.77, "Ti4": 453.65, "Ti5": 453.48}, "binding_energy_shift_by_site_eV": {"Ti1": -0.83, "Ti2": -0.65, "Ti3": -0.03, "Ti4": -0.15, "Ti5": -0.32}, "initial_state_part_by_site_eV": {"Ti1": -0.74, "Ti2": -0.51, "Ti3": 0.28, "Ti4": -0.09, "Ti5": -0.31}, "screening_part_by_site_eV": {"Ti1": -0.09, "Ti2": -0.14, "Ti3": -0.31, "Ti4": -0.06, "Ti5": -0.01}, "counted_from": "the Fermi level", "reference_counted_from": "the Fermi level"}, "structure": {"cell": {"a": 6.856, "b": 15.548, "c": 3.439}, "sites": [["Ti", "2a", 0, 0, 0], ["Ti", "4g", 0.1092, 0.4203, 0], ["Ti", "4g", 0.2195, 0.2095, 0], ["Ti", "4h", 0.0992, 0.8599, 0.5], ["Ti", "4h", 0.2165, 0.5555, 0.5], ["Se", "4h", 0.0159, 0.3019, 0.5]], "relaxed_in": "r²SCAN", "starting_structure": "a calculated one from the Materials Project"}, "ground_state": {"method": "r²SCAN", "program": "our DFT code", "energy_above_hull_meV_per_atom": 8, "magnetic_order": "antiferromagnetic"}, "notes_on_the_results": {"notes": ["The spins were started in the crystal's antiferromagnetic order. The reference, titanium, is calculated with no moments allowed, so any shift includes what the moments themselves do. The calculated moment on Ti, if it is real, would split the line into a multiplet. That is left out, since the level is averaged over both spins, so a spectrum's tallest peak may lie elsewhere. The hole changes its atom's valence moment from 0.9 to 2.1 μB at Ti1, from 0.7 to 2.0 μB at Ti2 and from 0.1 to 2.0 μB at Ti3. A real line then has satellites, and this is the energy of its best screened part."]}, "run_times": {"this_property": ["VASP, r²SCAN ground state with its core levels, 2 runs: 37 s (2 atoms, 6,776 k-points) and 2.2 h (44 atoms, 144 k-points, spin-polarised) on 16 vCPUs.", "VASP, r²SCAN ΔSCF core-level binding energy from a ground state and a core-hole run, 5 runs: from 8.3 min (36 atoms, 4×4×4 k-mesh) to 4.2 h (132 atoms, 16 k-points, spin-polarised) on 16 vCPUs (AMD EPYC), summing to 15 h.", "VASP, r²SCAN ΔSCF core-level binding energy from a ground state and a core-hole run (132 atoms, 16 k-points, spin-polarised): 7.5 h on 32 vCPUs (AMD EPYC).", "Together these used 515 vCPU-hours.", "Its runs, timed or not, include those on its reference."]}}